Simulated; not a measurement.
{"formula": "La2MnN4", "space_group": "Pnma", "property": "band gap", "method": {"name": "HSE06, without phonons or spin–orbit coupling", "program": "dft", "known_error": "In our tests on 44 magnetic insulators of 3d metals, HSE06 missed the measured gap, mostly an edge of absorption, by 0.7 eV on average, and was usually too wide."}, "notes": ["The least direct gap is taken within one spin.", "HSE06's band edges were sought on its k-mesh, at points where the ground state's bands lie at or near their edges, and where its own levels pointed to a narrower gap. So a place that symmetry doesn't fix is usually taken from those bands, and is only rough.", "HSE06 can hold up moments and open a false gap in a compound that is really a metal, as many with one d electron or a mixed valence are.", "Coordinates of k are in the reciprocal axes of the conventional cell.", "The remaining notes are on the crystal's structure and ground state.", "r²SCAN can give a metal moments that are too large, or that the real one lacks, and can choose the wrong order."], "values": {"band_gap_eV": 0.32, "gap_type": "indirect", "valence_top_at": "near k = (0.33, 0, 0)", "conduction_bottom_at": "Γ", "least_direct_gap_eV": 0.4, "least_direct_gap_at": "Γ", "sizes_of_the_largest_moments_within_atomic_spheres_μB": {"Mn": 0.87}}, "structure": {"cell": {"a": 7.284, "b": 5.519, "c": 9.991}, "sites": [["La", "4c", 0.0115, 0.25, 0.1892], ["La", "4c", 0.347, 0.25, 0.924], ["Mn", "4c", 0.2768, 0.25, 0.5769], ["N", "4c", 0.0101, 0.25, 0.914], ["N", "4c", 0.2001, 0.25, 0.4127], ["N", "8d", 0.1827, 0.5008, 0.6466]], "relaxed_in": "r²SCAN", "starting_structure": "a calculated one from the Alexandria database"}, "ground_state": {"method": "r²SCAN", "program": "dft", "energy_above_hull_meV_per_atom": 0, "band_gap_eV": 0.0, "magnetic_order": "ferromagnetic"}, "notes_on_the_results": {"notes": ["At their nearest, the two edges' k-points lie 0.29 Å⁻¹ apart.", "Both edges belong to the majority spin.", "The remaining notes are on the crystal's structure and ground state.", "The ground state's Fermi level lies about 0.8 eV above a gap of about 0.4 eV, with 4 electrons between them for every 28 atoms."]}, "run_times": {"this_property": ["HSE06 single point with band energies, 3 runs (28 atoms, 54 k-points, spin-polarised): from 1.9 min to 2.3 min (both of those: bands at 11 k-points) on 32 vCPUs (AMD EPYC), summing to 6.3 min.", "PBEsol+U single point, 4 runs (28 atoms, 8 k-points, spin-polarised): 17 to 23 s each on 4 vCPUs (AMD EPYC), summing to 74 s.", "PBEsol+U search for the lowest filling of the orbitals (28 atoms, 8 k-points, spin-polarised, light settings): 3.0 min on 4 vCPUs (AMD EPYC).", "Together these used 3.6 vCPU-hours."]}}